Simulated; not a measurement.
{"formula": "NaSCN·2H2O", "space_group": "P-1", "property": "orbital make-up of the electronic states", "method": {"name": "r²SCAN+rVV10, with Löwdin's projections of the states", "program": "our DFT code", "known_error": "In our tests on 61 crystals, our DFT code and VASP agreed within 0.05 eV on a centre and 1 point on a share nine times in ten, but another choice of orbitals often changes a share by 10 to 60% of itself, and typically moves a centre by 0.1 eV, or by 0.3 for an early metal's d and 0.7 for a metal's p."}, "notes": ["Our DFT code projects the states on free atoms' orbitals, made orthogonal by Löwdin's method, and our own script averages over energy, so counts and shares are approximate.", "A shell's centre is the mean energy of the middle 80% of its filled states, over all its element's atoms, and its marks are the means around their 10% and 90% points. Its count includes its share of the bonds, so a formally empty shell has one too.", "What a shell has below the lowest energy that is counted, as in the 2s bands of N, O and F, is left out, so its count can be short.", "Energies are from the valence-band top, and states are counted down to −12 eV. A shell may have gaps between its marks, so its centre is a mean and needn't be a level. Weight in a distant band can pull a mark far out, and the centre too.", "The shares of the highest filled and the lowest empty state are means over any states that are degenerate with them. Those within 0.3 eV can differ, since a flatter band nearby can outweigh that state.", "The rest of the states lies in shells that aren't named, such as most elements' outer s, or in no orbital, as between the atoms. At the lowest empty state it is so large that the named shells are a poor description. Most metals' empty p shells aren't projected on, so their neighbours' counts and shares take in part of that weight.", "The remaining notes are on the crystal's structure and ground state.", "The gap in r²SCAN+rVV10 is typically 20 to 30% too narrow, by our tests."], "structure": {"cell": {"a": 6.576, "b": 6.618, "c": 11.693, "alpha": 98.12, "beta": 91.23, "gamma": 103.57}, "sites": [["Na", "2i", 0.0682, 0.1058, 0.1503], ["Na", "2i", 0.2262, 0.4021, 0.4384], ["C", "2i", 0.1057, 0.4788, 0.7142], ["C", "2i", 0.4794, 0.9129, 0.2358], ["O", "2i", 0.0204, 0.0583, 0.3486], ["O", "2i", 0.1784, 0.1752, 0.963], ["O", "2i", 0.3308, 0.3943, 0.2415], ["O", "2i", 0.4869, 0.7198, 0.4984], ["N", "2i", 0.0377, 0.3945, 0.6212], ["N", "2i", 0.4178, 0.0195, 0.6774], ["H", "2i", 0.0409, 0.9266, 0.3687], ["H", "2i", 0.1318, 0.9606, 0.6504], ["H", "2i", 0.172, 0.3056, 0.9346], ["H", "2i", 0.3138, 0.5117, 0.2036], ["H", "2i", 0.3246, 0.1701, 0.9565], ["H", "2i", 0.4521, 0.8185, 0.5609], ["H", "2i", 0.4807, 0.1983, 0.5648], ["H", "2i", 0.4708, 0.3801, 0.2219], ["S", "2i", 0.2001, 0.598, 0.8434], ["S", "2i", 0.3392, 0.8143, 0.1159]], "relaxed_in": "r²SCAN+rVV10", "starting_structure": "a calculated one from the Materials Cloud three-dimensional crystals database, as copied in the data set Massive Atomic Diversity"}, "values": {"filled_shells": {"C 2p": {"electrons_per_atom": 2.1, "centre_eV": -3.68, "lower_mark_eV": -4.9, "upper_mark_eV": -3.2}, "O 2p": {"electrons_per_atom": 5.0, "centre_eV": -4.1, "lower_mark_eV": -7.7, "upper_mark_eV": -1.8}, "N 2p": {"electrons_per_atom": 3.7, "centre_eV": -2.87, "lower_mark_eV": -5.1, "upper_mark_eV": -0.3}, "H 1s": {"electrons_per_atom": 0.4, "centre_eV": -7.15, "lower_mark_eV": -7.8, "upper_mark_eV": -4.3}, "S 3p": {"electrons_per_atom": 4.3, "centre_eV": -1.76, "lower_mark_eV": -5.8, "upper_mark_eV": -0.2}}, "shares_within_0.3_eV_of_the_valence_band_top_percent": {"S 3p": 68, "N 2p": 26, "O 2p": 4, "H 1s": 1, "the rest": 1}, "shares_within_0.3_eV_of_the_conduction_band_bottom_percent": {"C 2p": 32, "N 2p": 21, "H 1s": 12, "S 3p": 5, "O 2p": 2, "the rest": 29}, "shares_of_the_highest_filled_state_percent": {"S 3p": 68, "N 2p": 27, "O 2p": 4, "H 1s": 1, "the rest": 1}, "shares_of_the_lowest_empty_state_percent": {"H 1s": 21, "C 2p": 7, "N 2p": 5, "S 3p": 2, "O 2p": 1, "the rest": 64}}, "ground_state": {"method": "r²SCAN+rVV10", "program": "our DFT code", "energy_above_hull_meV_per_atom": 90, "magnetic_order": "none"}, "run_times": {"this_property": ["Our DFT code, r²SCAN+rVV10 single point with density of states (40 atoms, 48 k-points, 405-point k-mesh for the density of states): 78 s on 16 vCPUs (AMD EPYC)."]}}